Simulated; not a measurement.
{"material": "ScPd₃ on AlP(001)", "family": "metallic compounds on III–V and II–VI semiconductors", "design": {"semiconductor": "AlP", "face": "(001)", "contact": "ScPd3"}, "name": "ScPd₃ on AlP(001)", "semiconductor": "AlP", "semiconductor_face": "(001)", "contact": "ScPd3", "contact_structure": "relaxed from COD 1523568", "contact_space_group": "Pm-3m", "spin": "none, so any magnetic order is left out", "terminating_element": null, "segregated_element": null, "method": "Periodic cells of alternating semiconductor and contact, each with two interfaces and its own orientation of the contact, which takes the strain. The learned potential PET-MAD chose each cell's endings and arrangement. Our DFT code then relaxed all but the semiconductor's middle in r²SCAN (PAW, 480 eV). A barrier joins r²SCAN's Fermi level to the bulk's HSE06 band edges through the electrostatic potential in that middle, with spin–orbit coupling in the valence edge. It and the interface energy are means of the cell's two interfaces. The interface energy is against the bulk semiconductor and the strained contact, whose strain energy is the learned potential's, at the chemical potentials given, which are in the middle of any range that is left free, and against the pure element for any added atoms. That with no reservoir has each cell at the potentials that favour it least, of those that the two crystals allow. A relaxation has settled once its forces are under 0.12 eV/Å and the next step promises under 0.03 eV, or once they are under 0.35 eV/Å and two steps have gained under 0.03 eV.", "check_against_measurements": {"summary": "This method failed its comparison with measurements on such contacts. Against 47 published barriers of cleanly laid contacts on III–V crystals, nearly all pure metals and two on an antimony-covered face, it was 0.30 eV off (root mean square), and 0.19 eV too low on average. The difference between two contacts on one crystal was 0.22 eV off, which is worse than the 0.17 eV of predicting none, though the difference between two semiconductors under one metal did beat that. These compounds, the ordered alloys and interface energies are unchecked. So these values are this method's, and aren't known to be a real contact's.", "properties": {}}, "notes": ["every interface is clean and at 0 K; the search lets the outer 3 to 4 Å of each crystal mix, which for a reactive metal can take up most or all of the contact, as that may be only 11 Å thick", "the search is short and can miss the lowest arrangement, and the barriers have no image lowering or band bending", "the k-mesh is shifted to leave out the zone's centre, so states at a band's very edge aren't sampled; a negative barrier means that the Fermi level lies in the band, and its size is rough", "VASP supplied the band edges' small steps from the k-mesh to the true extrema, and the spin–orbit shift"], "caution": "Some of these results are doubtful; see the notes after them.", "electron_barrier_eV": 0.45, "hole_barrier_eV": 1.8, "hse06_band_gap_eV": 2.26, "interface_energy_J_per_m2": 0.44, "interface_energy_with_no_reservoir_J_per_m2": 1.44, "values_are": "means over the cells", "cells_without_a_result": 0, "barrier_standard_error_eV": 0.1, "barrier_standard_error_is": "from the 0.14 eV by which such a contact's cells usually scatter", "chemical_potentials_against_the_elements_eV": {"Al": -0.75, "P": -0.75, "Sc": -1.77, "Pd": -0.59}, "cells": [{"contact_face": "(100)", "contact_strains_percent": [-2.6, -2.6], "area_angstrom2": 59.9, "formula": "Al32P36Pd40Sc16", "electron_barrier_eV": 0.47, "hole_barrier_eV": 1.78, "interface_energy_J_per_m2": 0.27, "k_mesh": [4, 4, 1], "largest_force_eV_per_angstrom": 0.034, "relaxation_settled": true, "thickest_mixed_layer_angstrom": 0.0, "contact_atoms": 56, "contact_atoms_over_3.6_angstrom_from_the_semiconductors": 40, "structure_from_the_learned_potential": {"lattice_angstrom": [[7.738, 0.0, 0.0], [0.0, 7.738, 0.0], [-1.937, -1.936, 37.66]], "species": ["Pd", "Pd", "Pd", "Pd", "Pd", "Pd", "Pd", "Pd", "Sc", "Sc", "Sc", "Sc", "Pd", "Pd", "Pd", "Pd", "P", "P", "P", "P", "Al", "Al", "Al", "Al", "P", "P", "P", "P", "Al", "Al", "Al", "Al", "P", "P", "P", "P", "Al", "Al", "Al", "Al", "P", "P", "P", "P", "Al", "Al", "Al", "Al", "P", "P", "P", "P", "Al", "Al", "Al", "Al", "P", "P", "P", "P", "Al", "Al", "Al", "Al", "P", "P", "P", "P", "Al", "Al", "Al", "Al", "P", "P", "P", "P", "Al", "Al", "Al", "Al", "P", "P", "P", "P", "Pd", "Pd", "Pd", "Pd", "Sc", "Sc", "Sc", "Sc", "Pd", "Pd", "Pd", "Pd", "Pd", "Pd", "Pd", "Pd", "Sc", "Sc", "Sc", "Sc", "Pd", "Pd", "Pd", "Pd", "Pd", "Pd", "Pd", "Pd", "Pd", "Pd", "Pd", "Pd", "Sc", "Sc", "Sc", "Sc", "Pd", "Pd", "Pd", "Pd"], "cartesian_positions_angstrom": [[5.81, 3.867, -14.041], [1.94, 7.736, -14.041], [5.81, 7.737, -14.041], [1.94, 3.868, -14.041], [3.874, 5.802, -14.034], [3.874, 1.933, -14.034], [0.005, 5.802, -14.034], [0.005, 1.933, -14.034], [5.807, 1.932, -12.165], [1.938, 5.801, -12.165], [1.938, 1.932, -12.165], [5.807, 5.801, -12.165], [3.874, 3.868, -11.88], [3.874, 7.737, -11.88], [0.005, 7.737, -11.88], [0.004, 3.868, -11.88], [3.871, 1.936, -10.312], [3.871, 5.805, -10.312], [0.001, 5.805, -10.312], [0.001, 1.936, -10.312], [1.936, 1.935, -8.882], [5.805, 1.935, -8.882], [5.805, 5.805, -8.882], [1.936, 5.804, -8.882], [5.804, 3.87, -7.533], [1.935, 3.87, -7.533], [5.804, 7.739, -7.533], [1.935, 7.739, -7.533], [3.869, 3.87, -6.148], [3.869, 0.0, -6.148], [0.0, 3.87, -6.148], [0.0, 0.0, -6.148], [3.869, 5.804, -4.788], [3.869, 1.935, -4.788], [0.0, 5.804, -4.788], [0.0, 1.935, -4.788], [5.804, 1.935, -3.42], [5.804, 5.804, -3.42], [1.935, 1.935, -3.42], [1.935, 5.804, -3.42], [5.804, 3.869, -2.052], [5.804, 0.0, -2.052], [1.935, 3.869, -2.052], [1.935, 0.0, -2.052], [0.0, 0.0, -0.684], [0.0, 3.869, -0.684], [3.869, 0.0, -0.684], [3.869, 3.869, -0.684], [0.0, 1.935, 0.684], [0.0, 5.804, 0.684], [3.869, 1.935, 0.684], [3.869, 5.804, 0.684], [1.935, 5.804, 2.052], [1.935, 1.935, 2.052], [5.804, 5.804, 2.052], [5.804, 1.935, 2.052], [1.935, 0.0, 3.42], [1.935, 3.869, 3.42], [5.804, 0.0, 3.42], [5.804, 3.869, 3.42], [3.869, 3.869, 4.788], [3.869, 0.0, 4.788], [7.738, 3.869, 4.788], [7.738, 0.0, 4.788], [3.869, 5.803, 6.166], [3.869, 1.934, 6.166], [7.738, 5.803, 6.164], [7.738, 1.934, 6.164], [5.804, 5.803, 7.524], [5.804, 1.933, 7.524], [1.933, 1.933, 7.524], [1.933, 5.803, 7.524], [5.802, 3.868, 8.907], [1.934, 3.868, 8.907], [5.803, 7.737, 8.908], [1.934, -0.001, 8.908], [3.868, 3.868, 10.255], [3.869, -0.002, 10.255], [7.738, 3.868, 10.254], [7.738, 7.737, 10.255], [0.001, 5.801, 11.686], [3.871, 5.801, 11.687], [0.001, 1.932, 11.687], [3.871, 1.932, 11.687], [1.934, 1.931, 13.252], [1.934, 5.801, 13.252], [5.803, 5.8, 13.252], [5.803, 1.932, 13.252], [-0.001, 3.866, 13.54], [7.736, 7.735, 13.539], [3.867, 3.866, 13.54], [3.868, 7.735, 13.54], [0.0, 5.802, 15.411], [1.934, 3.867, 15.413], [1.934, 7.736, 15.413], [0.0, 1.932, 15.411], [3.869, 5.801, 15.411], [3.869, 1.932, 15.411], [5.804, 3.867, 15.413], [5.803, 7.736, 15.413], [0.002, -0.003, 17.507], [0.001, 3.866, 17.507], [3.87, -0.003, 17.507], [3.871, 3.866, 17.507], [1.934, 1.934, 17.459], [1.934, 5.802, 17.459], [5.803, 1.933, 17.459], [5.803, 5.803, 17.459], [0.001, 1.933, 19.516], [0.001, 5.802, 19.516], [3.87, 1.933, 19.516], [3.87, 5.802, 19.516], [1.936, -0.001, 19.517], [1.936, 3.868, 19.517], [5.805, -0.001, 19.517], [5.805, 3.868, 19.517], [0.002, -0.003, 21.527], [0.002, 3.866, 21.527], [3.872, -0.003, 21.527], [3.871, 3.866, 21.527], [1.935, 1.934, 21.575], [1.935, 5.803, 21.575], [5.804, 1.934, 21.575], [5.804, 5.803, 21.575]]}, "structure_relaxed_in_r2scan": {"lattice_angstrom": [[7.738, 0.0, 0.0], [0.0, 7.738, 0.0], [-1.937, -1.938, 37.627]], "species": ["Pd", "Pd", "Pd", "Pd", "Pd", "Pd", "Pd", "Pd", "Sc", "Sc", "Sc", "Sc", "Pd", "Pd", "Pd", "Pd", "P", "P", "P", "P", "Al", "Al", "Al", "Al", "P", "P", "P", "P", "Al", "Al", "Al", "Al", "P", "P", "P", "P", "Al", "Al", "Al", "Al", "P", "P", "P", "P", "Al", "Al", "Al", "Al", "P", "P", "P", "P", "Al", "Al", "Al", "Al", "P", "P", "P", "P", "Al", "Al", "Al", "Al", "P", "P", "P", "P", "Al", "Al", "Al", "Al", "P", "P", "P", "P", "Al", "Al", "Al", "Al", "P", "P", "P", "P", "Pd", "Pd", "Pd", "Pd", "Sc", "Sc", "Sc", "Sc", "Pd", "Pd", "Pd", "Pd", "Pd", "Pd", "Pd", "Pd", "Sc", "Sc", "Sc", "Sc", "Pd", "Pd", "Pd", "Pd", "Pd", "Pd", "Pd", "Pd", "Pd", "Pd", "Pd", "Pd", "Sc", "Sc", "Sc", "Sc", "Pd", "Pd", "Pd", "Pd"], "cartesian_positions_angstrom": [[5.807, 3.868, -14.032], [1.938, 7.738, -14.032], [5.807, 7.738, -14.032], [1.938, 3.868, -14.032], [3.872, 5.803, -14.012], [3.872, 1.934, -14.012], [0.003, 5.803, -14.012], [0.003, 1.934, -14.012], [5.807, 1.934, -12.175], [1.938, 5.803, -12.175], [1.938, 1.934, -12.175], [5.807, 5.803, -12.175], [3.872, 3.868, -11.872], [3.872, 7.738, -11.872], [0.003, 7.738, -11.872], [0.003, 3.868, -11.872], [3.871, 1.934, -10.303], [3.871, 5.803, -10.303], [0.002, 5.803, -10.303], [0.002, 1.934, -10.303], [1.937, 1.934, -8.903], [5.806, 1.934, -8.903], [5.806, 5.804, -8.903], [1.937, 5.804, -8.903], [5.805, 3.869, -7.538], [1.936, 3.869, -7.538], [5.805, 7.738, -7.538], [1.936, 7.738, -7.538], [3.87, 3.869, -6.166], [3.87, -0.0, -6.166], [0.001, 3.869, -6.166], [0.001, -0.0, -6.166], [3.869, 5.804, -4.788], [3.869, 1.935, -4.788], [0.0, 5.804, -4.788], [0.0, 1.935, -4.788], [5.804, 1.935, -3.42], [5.804, 5.804, -3.42], [1.935, 1.935, -3.42], [1.935, 5.804, -3.42], [5.804, 3.869, -2.052], [5.804, 0.0, -2.052], [1.935, 3.869, -2.052], [1.935, 0.0, -2.052], [0.0, 0.0, -0.684], [0.0, 3.869, -0.684], [3.869, 0.0, -0.684], [3.869, 3.869, -0.684], [0.0, 1.935, 0.684], [0.0, 5.804, 0.684], [3.869, 1.935, 0.684], [3.869, 5.804, 0.684], [1.935, 5.804, 2.052], [1.935, 1.935, 2.052], [5.804, 5.804, 2.052], [5.804, 1.935, 2.052], [1.935, 0.0, 3.42], [1.935, 3.869, 3.42], [5.804, 0.0, 3.42], [5.804, 3.869, 3.42], [3.869, 3.869, 4.788], [3.869, 0.0, 4.788], [7.738, 3.869, 4.788], [7.738, 0.0, 4.788], [3.869, 5.804, 6.163], [3.869, 1.934, 6.163], [7.738, 5.804, 6.163], [7.738, 1.934, 6.163], [5.804, 5.802, 7.541], [5.804, 1.932, 7.541], [1.934, 1.932, 7.54], [1.934, 5.802, 7.54], [5.803, 3.867, 8.916], [1.935, 3.866, 8.916], [5.803, 7.736, 8.916], [1.935, -0.003, 8.916], [3.869, 3.866, 10.282], [3.869, -0.004, 10.282], [7.738, 3.865, 10.282], [7.738, 7.735, 10.282], [0.0, 5.8, 11.683], [3.869, 5.8, 11.683], [0.0, 1.931, 11.683], [3.869, 1.931, 11.683], [1.935, 1.93, 13.254], [1.935, 5.8, 13.254], [5.804, 5.799, 13.254], [5.804, 1.93, 13.254], [0.0, 3.865, 13.557], [7.738, 7.734, 13.557], [3.869, 3.865, 13.557], [3.869, 7.734, 13.557], [0.0, 5.8, 15.396], [1.935, 3.865, 15.415], [1.935, 7.734, 15.415], [0.0, 1.93, 15.396], [3.869, 5.8, 15.396], [3.869, 1.93, 15.396], [5.804, 3.865, 15.415], [5.804, 7.734, 15.415], [0.0, -0.004, 17.53], [0.0, 3.865, 17.53], [3.87, -0.004, 17.53], [3.87, 3.865, 17.53], [1.935, 1.93, 17.444], [1.935, 5.8, 17.444], [5.804, 1.93, 17.444], [5.804, 5.8, 17.444], [0.0, 1.93, 19.506], [0.0, 5.8, 19.506], [3.87, 1.93, 19.506], [3.87, 5.8, 19.506], [1.935, -0.004, 19.508], [1.935, 3.865, 19.508], [5.804, -0.004, 19.508], [5.804, 3.865, 19.508], [0.0, -0.004, 21.483], [0.0, 3.865, 21.483], [3.87, -0.004, 21.483], [3.87, 3.865, 21.483], [1.935, 1.93, 21.569], [1.935, 5.8, 21.569], [5.804, 1.93, 21.569], [5.804, 5.8, 21.569]]}}, {"contact_face": "(110)", "contact_strains_percent": [3.3, -2.6], "area_angstrom2": 89.8, "formula": "Al48P54Pd52Sc21", "electron_barrier_eV": 0.43, "hole_barrier_eV": 1.82, "interface_energy_J_per_m2": 0.6, "rough_electron_barriers_at_the_semiconductors_upper_and_lower_faces_from_the_field_in_its_middle_eV": [0.3, 0.57], "depth_of_the_deepest_atom_whose_bonding_differs_from_the_bulks_angstrom": 4.1, "k_mesh": [4, 2, 1], "largest_force_eV_per_angstrom": 0.066, "relaxation_settled": true, "thickest_mixed_layer_angstrom": 1.5, "contact_atoms": 73, "contact_atoms_over_3.6_angstrom_from_the_semiconductors": 40, "structure_from_the_learned_potential": {"lattice_angstrom": [[7.738, 0.0, 0.0], [0.0, 11.608, 0.0], [-0.112, 0.211, 35.765]], "species": ["Sc", "Sc", "Sc", "Pd", "Pd", "Sc", "Pd", "Pd", "Pd", "Pd", "Pd", "Pd", "Pd", "Pd", "Pd", "Pd", "Sc", "Sc", "Sc", "Sc", "Pd", "Pd", "Pd", "P", "P", "P", "P", "P", "P", "Pd", "Pd", "Al", "Al", "Al", "Al", "Al", "Al", "P", "P", "P", "P", "P", "P", "Al", "Al", "Al", "Al", "Al", "Al", "P", "P", "P", "P", "P", "P", "Al", "Al", "Al", "Al", "Al", "Al", "P", "P", "P", "P", "P", "P", "Al", "Al", "Al", "Al", "Al", "Al", "P", "P", "P", "P", "P", "P", "Al", "Al", "Al", "Al", "Al", "Al", "P", "P", "P", "P", "P", "P", "Al", "Al", "Al", "Al", "Al", "Al", "P", "P", "P", "P", "P", "P", "Al", "Al", "Al", "Al", "Al", "Al", "P", "P", "P", "P", "P", "P", "Al", "Al", "Al", "Al", "Al", "Al", "P", "P", "P", "P", "P", "P", "Sc", "Pd", "Pd", "Sc", "Pd", "Sc", "Sc", "Sc", "Pd", "Pd", "Pd", "Pd", "Pd", "Pd", "Pd", "Pd", "Pd", "Pd", "Pd", "Pd", "Sc", "Sc", "Sc", "Sc", "Pd", "Pd", "Pd", "Pd", "Pd", "Pd", "Pd", "Pd", "Sc", "Sc", "Sc", "Sc", "Pd", "Pd", "Pd", "Pd", "Pd", "Pd", "Pd", "Pd", "Pd", "Pd", "Pd", "Pd"], "cartesian_positions_angstrom": [[5.91, 1.956, -14.521], [2.035, 1.955, -14.454], [2.045, 7.767, -14.318], [5.932, 4.885, -14.336], [5.886, 10.646, -14.332], [5.928, 7.764, -14.274], [2.061, 4.859, -14.306], [2.044, 10.681, -14.304], [0.047, 0.527, -13.049], [4.01, 3.377, -13.038], [0.122, 3.347, -13.024], [3.95, 0.602, -12.972], [3.954, 6.314, -12.835], [0.167, 9.232, -12.828], [3.938, 9.26, -12.822], [0.186, 6.253, -12.81], [5.859, 4.76, -11.688], [5.871, 10.783, -11.669], [1.985, 11.093, -11.538], [2.057, 4.377, -11.514], [5.946, 1.981, -11.405], [6.003, 7.767, -11.273], [2.101, 7.751, -11.186], [0.568, 1.884, -11.107], [3.595, 2.058, -10.991], [3.865, 9.445, -10.373], [3.868, 5.975, -10.37], [0.077, 6.011, -10.367], [0.046, 9.541, -10.365], [7.586, 3.589, -9.524], [3.952, 0.202, -9.44], [1.967, 1.932, -9.083], [5.814, 5.927, -8.918], [5.828, 9.556, -8.909], [1.975, 5.943, -8.881], [1.933, 9.547, -8.883], [5.734, 1.946, -8.949], [1.958, 3.87, -7.626], [1.896, 11.608, -7.61], [5.79, 3.91, -7.578], [5.801, 11.58, -7.57], [5.822, 7.738, -7.441], [1.951, 7.744, -7.406], [3.845, 0.0, -6.181], [3.852, 3.867, -6.156], [3.893, 7.742, -6.1], [0.001, 0.005, -6.153], [0.013, 3.866, -6.188], [0.007, 7.736, -6.1], [3.869, 1.935, -4.788], [3.869, 5.804, -4.788], [3.869, 9.673, -4.788], [0.0, 1.935, -4.788], [0.0, 5.804, -4.788], [0.0, 9.673, -4.788], [5.804, 9.673, -3.42], [5.804, 1.935, -3.42], [5.804, 5.804, -3.42], [1.935, 9.673, -3.42], [1.935, 1.935, -3.42], [1.935, 5.804, -3.42], [5.804, 11.608, -2.052], [5.804, 3.869, -2.052], [5.804, 7.738, -2.052], [1.935, 11.608, -2.052], [1.935, 3.869, -2.052], [1.935, 7.738, -2.052], [0.0, 7.738, -0.684], [0.0, 0.0, -0.684], [0.0, 3.869, -0.684], [3.869, 7.738, -0.684], [3.869, 0.0, -0.684], [3.869, 3.869, -0.684], [0.0, 9.673, 0.684], [0.0, 1.935, 0.684], [0.0, 5.804, 0.684], [3.869, 9.673, 0.684], [3.869, 1.935, 0.684], [3.869, 5.804, 0.684], [1.935, 5.804, 2.052], [1.935, 9.673, 2.052], [1.935, 1.935, 2.052], [5.804, 5.804, 2.052], [5.804, 9.673, 2.052], [5.804, 1.935, 2.052], [1.935, 7.738, 3.42], [1.935, 11.608, 3.42], [1.935, 3.869, 3.42], [5.804, 7.738, 3.42], [5.804, 11.608, 3.42], [5.804, 3.869, 3.42], [3.869, 3.869, 4.788], [3.869, 7.738, 4.788], [3.869, 0.0, 4.788], [7.738, 3.869, 4.788], [7.738, 7.738, 4.788], [7.738, 0.0, 4.788], [3.858, 5.797, 6.17], [3.858, 9.678, 6.15], [3.874, 1.936, 6.182], [7.748, 5.797, 6.17], [7.749, 9.678, 6.15], [7.732, 1.936, 6.182], [5.804, 9.706, 7.469], [1.934, 9.67, 7.516], [5.803, 5.751, 7.507], [1.934, 1.947, 7.54], [1.934, 5.786, 7.554], [5.803, 1.961, 7.561], [5.805, 7.748, 8.781], [1.934, 11.591, 8.906], [1.936, 7.752, 8.91], [5.803, 11.594, 8.907], [1.933, 3.862, 8.949], [5.802, 3.882, 8.98], [3.957, 7.763, 10.186], [7.655, 7.76, 10.187], [3.87, 11.55, 10.262], [7.737, 11.549, 10.261], [0.016, 3.85, 10.354], [3.851, 3.852, 10.353], [3.838, 5.943, 11.697], [0.035, 5.94, 11.696], [3.876, 1.843, 11.721], [7.732, 1.841, 11.72], [3.874, 9.596, 11.736], [7.734, 9.596, 11.735], [1.935, 7.876, 12.486], [5.805, 8.153, 12.802], [5.804, 2.23, 12.96], [1.936, 11.085, 12.961], [1.934, 2.18, 12.974], [5.804, 10.98, 13.072], [1.938, 4.788, 13.092], [5.805, 5.013, 13.137], [3.782, 6.537, 14.245], [0.085, 6.536, 14.243], [3.731, 9.434, 14.269], [0.137, 9.435, 14.266], [7.736, 0.751, 14.39], [3.869, 0.752, 14.393], [3.885, 3.582, 14.457], [7.722, 3.582, 14.456], [5.802, 10.846, 15.721], [1.934, 10.892, 15.761], [5.804, 5.114, 15.77], [1.935, 5.092, 15.781], [5.806, 7.98, 15.723], [5.805, 2.162, 15.891], [1.935, 2.169, 15.907], [1.934, 7.974, 15.902], [3.875, 0.698, 17.187], [3.886, 6.548, 17.169], [7.726, 0.697, 17.182], [7.721, 6.547, 17.17], [3.867, 3.659, 17.216], [3.883, 9.421, 17.159], [7.736, 3.659, 17.214], [7.718, 9.423, 17.158], [1.934, 10.845, 18.602], [1.938, 5.115, 18.619], [5.798, 10.842, 18.602], [5.806, 5.118, 18.613], [1.932, 2.169, 18.607], [1.932, 7.985, 18.625], [5.801, 2.173, 18.588], [5.805, 7.986, 18.62], [3.858, 9.402, 20.073], [3.867, 3.65, 19.986], [7.738, 9.413, 20.073], [7.74, 3.659, 19.985], [3.859, 0.688, 19.99], [3.871, 6.553, 20.069], [7.73, 0.684, 19.971], [7.748, 6.556, 20.078]]}, "structure_relaxed_in_r2scan": {"lattice_angstrom": [[7.738, 0.0, 0.0], [0.0, 11.608, 0.0], [-0.074, 0.226, 35.74]], "species": ["Sc", "Sc", "Sc", "Pd", "Pd", "Sc", "Pd", "Pd", "Pd", "Pd", "Pd", "Pd", "Pd", "Pd", "Pd", "Pd", "Sc", "Sc", "Sc", "Sc", "Pd", "Pd", "Pd", "P", "P", "P", "P", "P", "P", "Pd", "Pd", "Al", "Al", "Al", "Al", "Al", "Al", "P", "P", "P", "P", "P", "P", "Al", "Al", "Al", "Al", "Al", "Al", "P", "P", "P", "P", "P", "P", "Al", "Al", "Al", "Al", "Al", "Al", "P", "P", "P", "P", "P", "P", "Al", "Al", "Al", "Al", "Al", "Al", "P", "P", "P", "P", "P", "P", "Al", "Al", "Al", "Al", "Al", "Al", "P", "P", "P", "P", "P", "P", "Al", "Al", "Al", "Al", "Al", "Al", "P", "P", "P", "P", "P", "P", "Al", "Al", "Al", "Al", "Al", "Al", "P", "P", "P", "P", "P", "P", "Al", "Al", "Al", "Al", "Al", "Al", "P", "P", "P", "P", "P", "P", "Sc", "Pd", "Pd", "Sc", "Pd", "Sc", "Sc", "Sc", "Pd", "Pd", "Pd", "Pd", "Pd", "Pd", "Pd", "Pd", "Pd", "Pd", "Pd", "Pd", "Sc", "Sc", "Sc", "Sc", "Pd", "Pd", "Pd", "Pd", "Pd", "Pd", "Pd", "Pd", "Sc", "Sc", "Sc", "Sc", "Pd", "Pd", "Pd", "Pd", "Pd", "Pd", "Pd", "Pd", "Pd", "Pd", "Pd", "Pd"], "cartesian_positions_angstrom": [[5.872, 1.949, -14.543], [2.003, 1.952, -14.5], [2.008, 7.764, -14.325], [5.895, 4.884, -14.342], [5.852, 10.641, -14.347], [5.88, 7.763, -14.294], [2.007, 4.841, -14.3], [2.008, 10.684, -14.299], [0.009, 0.545, -13.054], [3.997, 3.364, -13.054], [0.061, 3.318, -13.009], [3.937, 0.599, -12.986], [3.91, 6.281, -12.843], [0.113, 9.24, -12.848], [3.901, 9.266, -12.834], [0.124, 6.248, -12.826], [5.85, 4.756, -11.704], [5.869, 10.758, -11.706], [1.949, 11.036, -11.585], [2.029, 4.45, -11.582], [5.881, 1.951, -11.378], [5.905, 7.763, -11.403], [2.028, 7.76, -11.331], [0.509, 1.862, -11.107], [3.513, 2.073, -11.089], [3.849, 9.457, -10.365], [3.888, 5.972, -10.367], [0.09, 6.043, -10.362], [0.04, 9.526, -10.368], [7.555, 3.608, -9.645], [4.122, 0.29, -9.656], [1.982, 1.933, -9.154], [5.827, 5.879, -8.924], [5.832, 9.6, -8.928], [1.992, 5.898, -8.891], [1.931, 9.583, -8.893], [5.826, 1.954, -8.903], [1.959, 3.851, -7.622], [1.922, 11.626, -7.618], [5.808, 3.912, -7.525], [5.801, 11.577, -7.537], [5.819, 7.741, -7.486], [1.95, 7.74, -7.445], [3.844, 0.004, -6.18], [3.855, 3.865, -6.168], [3.892, 7.74, -6.128], [0.02, 0.005, -6.174], [0.033, 3.864, -6.18], [0.003, 7.737, -6.128], [3.869, 1.935, -4.788], [3.869, 5.804, -4.788], [3.869, 9.673, -4.788], [0.0, 1.935, -4.788], [0.0, 5.804, -4.788], [0.0, 9.673, -4.788], [5.804, 9.673, -3.42], [5.804, 1.935, -3.42], [5.804, 5.804, -3.42], [1.935, 9.673, -3.42], [1.935, 1.935, -3.42], [1.935, 5.804, -3.42], [5.804, 11.608, -2.052], [5.804, 3.869, -2.052], [5.804, 7.738, -2.052], [1.935, 11.608, -2.052], [1.935, 3.869, -2.052], [1.935, 7.738, -2.052], [0.0, 7.738, -0.684], [0.0, 0.0, -0.684], [0.0, 3.869, -0.684], [3.869, 7.738, -0.684], [3.869, 0.0, -0.684], [3.869, 3.869, -0.684], [0.0, 9.673, 0.684], [0.0, 1.935, 0.684], [0.0, 5.804, 0.684], [3.869, 9.673, 0.684], [3.869, 1.935, 0.684], [3.869, 5.804, 0.684], [1.935, 5.804, 2.052], [1.935, 9.673, 2.052], [1.935, 1.935, 2.052], [5.804, 5.804, 2.052], [5.804, 9.673, 2.052], [5.804, 1.935, 2.052], [1.935, 7.738, 3.42], [1.935, 11.608, 3.42], [1.935, 3.869, 3.42], [5.804, 7.738, 3.42], [5.804, 11.608, 3.42], [5.804, 3.869, 3.42], [3.869, 3.869, 4.788], [3.869, 7.738, 4.788], [3.869, 0.0, 4.788], [7.738, 3.869, 4.788], [7.738, 7.738, 4.788], [7.738, 0.0, 4.788], [3.859, 5.799, 6.169], [3.858, 9.674, 6.15], [3.876, 1.935, 6.176], [7.748, 5.799, 6.169], [7.748, 9.674, 6.15], [7.73, 1.935, 6.176], [5.803, 9.697, 7.487], [1.934, 9.662, 7.532], [5.803, 5.752, 7.522], [1.934, 1.939, 7.542], [1.934, 5.792, 7.566], [5.803, 1.953, 7.573], [5.802, 7.742, 8.81], [1.933, 11.588, 8.9], [1.933, 7.751, 8.933], [5.802, 11.585, 8.911], [1.933, 3.856, 8.934], [5.802, 3.878, 8.98], [3.951, 7.756, 10.225], [7.654, 7.757, 10.225], [3.863, 11.554, 10.27], [7.741, 11.554, 10.27], [0.023, 3.835, 10.356], [3.842, 3.834, 10.356], [3.808, 5.913, 11.694], [0.056, 5.914, 11.693], [3.869, 1.834, 11.695], [7.734, 1.835, 11.694], [3.867, 9.603, 11.754], [7.737, 9.604, 11.754], [1.933, 7.863, 12.542], [5.802, 8.169, 12.819], [5.802, 2.232, 12.924], [1.933, 11.099, 13.009], [1.932, 2.184, 12.947], [5.801, 10.995, 13.062], [1.931, 4.757, 13.138], [5.802, 4.994, 13.137], [3.813, 6.539, 14.224], [0.052, 6.541, 14.225], [3.766, 9.444, 14.26], [0.1, 9.445, 14.261], [7.725, 0.781, 14.369], [3.879, 0.781, 14.37], [3.896, 3.576, 14.45], [7.706, 3.576, 14.452], [5.801, 10.869, 15.704], [1.933, 10.896, 15.72], [5.802, 5.114, 15.76], [1.932, 5.107, 15.759], [5.802, 7.992, 15.779], [5.801, 2.177, 15.898], [1.933, 2.188, 15.901], [1.932, 7.974, 15.916], [3.867, 0.7, 17.16], [3.878, 6.552, 17.15], [7.735, 0.699, 17.156], [7.726, 6.552, 17.151], [3.865, 3.678, 17.197], [3.874, 9.435, 17.141], [7.738, 3.676, 17.201], [7.728, 9.435, 17.141], [1.932, 10.858, 18.595], [1.933, 5.12, 18.611], [5.796, 10.852, 18.585], [5.805, 5.129, 18.602], [1.931, 2.176, 18.577], [1.933, 7.992, 18.611], [5.8, 2.178, 18.553], [5.802, 7.996, 18.6], [3.856, 9.417, 20.043], [3.871, 3.661, 19.962], [7.741, 9.428, 20.044], [7.734, 3.66, 19.97], [3.863, 0.698, 19.961], [3.867, 6.555, 20.048], [7.731, 0.695, 19.947], [7.746, 6.564, 20.049]]}}], "notes_on_the_results": {"notes": ["in cells 1 and 2 the two interfaces together are rich in the semiconductor's anions, as the search could choose among a face's endings and add atoms; a real contact with fewer to draw on could have another barrier", "the search could add or remove atoms at the chemical potentials given, as if from a reservoir, and the interface energy includes what that gained; had the two crystals been their only source, with pure elements left over, the same cells would give 1.44 J/m², or less if those elements reacted in turn"]}, "run_times": ["structure search with the learned potential PET-MAD, 3 runs (124 to 175 atoms): 602 to 999 s each on 16 vCPUs (AMD EPYC).", "r²SCAN relaxation in our DFT code, 2 runs (124 to 175 atoms): 83 to 215 s each on 16 vCPUs (AMD EPYC).", "r²SCAN single point in our DFT code (124 atoms): 403 s on 16 vCPUs (AMD EPYC).", "r²SCAN single point in our DFT code (175 atoms): 194 s on 16 vCPUs (AMD EPYC)."]}